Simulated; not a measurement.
{"material": "amorphous SiO₂/largely crystalline HfO₂ with an oxide layer of 75% Ag and 25% Sr", "family": "dipole layers between amorphous silica and largely crystalline hafnia", "design": {"dopant": "Ag", "codopant": "Sr", "share": 25}, "added_cations_1e14_per_cm2": {"Ag": 5.44, "Sr": 1.81}, "method": "Learned potentials made this structure. NEP89 quenched the two films, and PET-MAD relaxed them, and then, with every mass set to 25 u, melted the middle of the stack at 5000 K, held it at 3200 K for 4.5 ps, cooled it to 1400 K in 9 ps and then to 100 K, and relaxed it. r²SCAN at 500 eV (PAW, Γ point, dipole correction) then relaxed it for up to 12 steps, towards 0.12 eV/Å. Atoms tagged 0 stayed where the potentials put them, and those tagged 2 moved as one body. The undoped stacks' and crystalline oxides' values were calculated beforehand in the DFT code, with the same PAW files. A threshold shift is the vacuum step of a blank, which is the same stack with a layer of HfO₂, less this stack's.", "check_against_measurements": "This method missed its check: for six elements, differences between mean shifts were 0.32 V off, where 0.25 was allowed and predicting no change gives 0.44. That supports a large change's direction, and not its size. The other quantities are unchecked. No measured shift was compared for Ag. Measured with Sr alone, in other stacks: the most negative of five caps of unknown dose (Kirsch et al., Applied Physics Letters, 2008), whose shifts were 0.25 to 0.6 V in size (Sivasubramani et al., VLSI Symposium 2007).", "limits": "There is no silicon channel, gate metal or fixed charge, and the layer was put at the interface by hand. The potentials have no explicit long-range electrostatics. PET-MAD's energies favour large dipoles more than r²SCAN's do, so it probably exaggerates differences between layers. The slab's free faces can set its gap. The melt's height is fixed by an assumed volume for each oxide, which the added thickness mostly repeats.", "note": "This is one small glass. Its step scatters from glass to glass by 0.6 to 1.2 V, depending on the layer, so only the mean of many is a prediction. A state's shares are as the DFT code divides it among the atoms, and another division would give other shares.", "zero_of_the_shifts": "The blank only adds HfO₂ to HfO₂, which should shift nothing, yet its vacuum step lies 0.26 ± 0.05 V from that of the stack with no layer, for an unknown cause. So the zero of these shifts is unsure by about that much, and those from the blank were mostly more negative than the measured ones.", "threshold_shift_of_all_cells_V": {"mean": -1.051, "standard_error": 0.075, "cells": 123, "mean_from_the_stack_with_no_layer": -0.787}, "r2SCAN": {"vacuum_step_hafnia_less_silica_eV": -0.796, "slab_gap_eV": 2.487, "highest_filled_state_shares": {"O": 0.34, "Si": 0.01, "Hf": 0.02, "Ag": 0.64, "Sr": 0.0}, "lowest_empty_state_shares": {"O": 0.48, "Si": 0.09, "Hf": 0.04, "Ag": 0.38, "Sr": 0.01}, "threshold_shift_V": -0.666, "largest_force_left_eV_per_angstrom": 0.046, "dopants": {"Ag": {"effective_coordination_number": 3.02, "oxygen_bond_angstrom": 2.252, "share_of_its_oxygens_on_Si": 0.71, "share_of_its_oxygens_on_Hf": 0.43}, "Sr": {"effective_coordination_number": 6.26, "oxygen_bond_angstrom": 2.653, "share_of_its_oxygens_on_Si": 0.08, "share_of_its_oxygens_on_Hf": 1.0}}, "Si_O_Si_bridges": 44, "oxygens_on_one_Si": 8, "O_O_bonds": 0}, "structure_from_the_learned_potentials": {"cell_angstrom": [10.5, 10.5, 28.0], "elements": "O Si O O O O O O O O O O O Si Si Si O O Si Si O O O O Si Si O Si Si O Si O Si O O O O Si O Si Si O O O Si O O O O O Si O O O O O O O Si O Si O Si O O Si Si Si Si O O O Hf O O Hf Hf O O O O O O O O O O O O Hf O O O Hf O Hf O O O O O O Hf O Hf O O Hf Hf Hf O O Hf O O O Hf Hf O O O O Hf O Hf Hf O Hf O Hf O Hf O O Hf Hf O O O Hf O O O Hf Ag Ag Sr O O O Sr Ag O Ag O Ag Ag", "tags": "0110011100010000110011011111000110010011100000101001011000011110001100111112112222211121222111121121222111221121222211221121212211222112221112121111111111111", "positions_angstrom": [[9.02, 7.674, 5.909], [7.058, 7.99, 13.421], [2.64, 7.525, 10.744], [6.569, 7.898, 8.519], [5.704, 0.952, 7.561], [1.789, 1.385, 13.073], [6.762, 6.597, 12.593], [1.937, 2.11, 9.423], [7.184, 9.766, 5.971], [5.627, 4.313, 5.343], [6.888, 3.154, 7.228], [3.836, 2.697, 11.922], [9.786, 10.264, 5.869], [10.114, 6.482, 6.247], [3.222, 9.884, 6.189], [6.782, 3.162, 5.599], [10.04, 6.608, 12.358], [0.451, 8.901, 11.477], [4.653, 4.762, 6.609], [9.652, 3.538, 5.884], [5.666, 6.105, 10.216], [8.574, 8.196, 13.978], [3.261, 10.345, 7.741], [5.504, 2.645, 9.643], [5.622, 5.661, 11.801], [1.884, 6.501, 9.659], [2.303, 10.084, 10.157], [10.011, 7.573, 11.11], [9.175, 4.836, 8.506], [6.327, 1.685, 5.109], [5.993, 0.391, 6.037], [6.977, 10.022, 9.962], [2.071, 8.951, 11.313], [0.166, 2.249, 5.742], [3.303, 5.57, 6.184], [0.349, 6.822, 9.951], [5.41, 5.811, 7.575], [2.508, 6.942, 6.601], [2.765, 9.447, 12.712], [5.355, 2.684, 11.29], [7.749, 8.804, 9.231], [2.224, 7.022, 8.194], [3.272, 8.268, 6.109], [9.987, 6.098, 7.839], [8.67, 9.215, 6.4], [1.891, 0.118, 5.568], [8.607, 8.034, 10.404], [4.352, 3.371, 7.445], [6.057, 1.287, 11.764], [10.084, 5.055, 5.437], [0.534, 0.724, 6.271], [10.185, 4.1, 9.664], [1.067, 7.062, 5.89], [2.283, 3.882, 13.985], [6.081, 4.053, 11.803], [8.748, 9.251, 8.021], [8.274, 3.358, 5.028], [9.363, 3.619, 7.467], [5.638, 2.512, 8.034], [8.572, 0.358, 11.853], [7.053, 0.0, 11.522], [4.172, 5.828, 12.414], [1.248, 3.552, 9.965], [4.597, 10.316, 5.469], [0.81, 0.624, 7.901], [6.348, 6.304, 8.774], [2.406, 2.888, 12.7], [2.2, 10.499, 13.902], [2.168, 0.381, 8.791], [7.698, 5.417, 8.77], [6.568, 9.266, 12.498], [2.186, 4.896, 9.701], [8.972, 9.401, 18.418], [2.354, 0.93, 17.703], [1.402, 5.731, 17.667], [1.931, 0.587, 22.54], [1.687, 9.95, 18.773], [8.588, 2.684, 17.017], [3.68, 6.986, 22.971], [3.68, 9.792, 22.912], [7.179, 9.794, 22.92], [7.182, 1.736, 22.97], [3.68, 4.543, 22.917], [3.462, 6.327, 15.954], [7.177, 3.227, 19.382], [3.625, 8.836, 19.288], [8.92, 4.59, 20.964], [1.851, 8.617, 17.323], [8.929, 7.311, 21.156], [8.93, 0.589, 22.542], [5.429, 9.838, 20.958], [6.768, 5.265, 15.598], [0.862, 9.808, 14.517], [1.917, 5.189, 15.676], [0.061, 8.475, 19.317], [1.931, 5.837, 22.544], [6.783, 5.785, 18.273], [10.296, 0.566, 18.697], [8.919, 9.838, 20.958], [8.413, 3.42, 14.437], [7.178, 4.545, 22.925], [5.429, 4.589, 20.963], [5.432, 0.588, 22.544], [0.587, 6.587, 15.153], [6.78, 6.916, 16.603], [8.678, 7.532, 16.941], [3.68, 1.734, 22.97], [0.181, 3.174, 21.444], [2.042, 4.13, 18.738], [3.278, 7.291, 17.727], [1.928, 4.585, 20.962], [5.658, 1.902, 15.242], [3.682, 8.423, 21.441], [1.931, 2.059, 21.152], [5.43, 7.31, 21.158], [1.928, 9.834, 20.957], [4.002, 1.791, 16.609], [8.745, 2.023, 18.84], [0.178, 9.793, 22.91], [0.181, 6.986, 22.97], [3.708, 3.17, 19.356], [7.58, 0.41, 18.638], [0.181, 8.422, 21.44], [3.743, 5.656, 18.809], [7.18, 3.179, 21.447], [5.439, 4.425, 18.85], [7.182, 6.987, 22.972], [3.681, 3.174, 21.444], [0.147, 3.391, 19.24], [7.011, 3.288, 15.822], [0.182, 1.734, 22.969], [8.929, 5.84, 22.547], [5.433, 2.061, 21.158], [5.209, 8.059, 17.414], [5.585, 9.583, 18.806], [5.431, 5.838, 22.548], [8.93, 2.062, 21.156], [0.179, 4.544, 22.915], [5.02, 0.521, 17.665], [10.056, 8.339, 15.279], [5.247, 3.423, 17.154], [1.93, 7.308, 21.154], [2.284, 3.411, 16.784], [7.18, 8.428, 21.444], [8.546, 1.88, 13.208], [0.078, 1.04, 11.326], [9.301, 5.908, 18.857], [3.18, 0.563, 15.047], [1.279, 3.384, 11.599], [7.266, 8.474, 19.268], [0.358, 1.376, 16.21], [5.866, 10.282, 14.962], [9.55, 9.837, 16.52], [1.767, 6.013, 12.749], [6.169, 8.052, 14.803], [9.09, 5.03, 13.336], [4.008, 7.32, 14.013]]}, "structure_after_r2SCAN": {"cell_angstrom": [10.5, 10.5, 28.0], "elements": "O Si O O O O O O O O O O O Si Si Si O O Si Si O O O O Si Si O Si Si O Si O Si O O O O Si O Si Si O O O Si O O O O O Si O O O O O O O Si O Si O Si O O Si Si Si Si O O O Hf O O Hf Hf O O O O O O O O O O O O Hf O O O Hf O Hf O O O O O O Hf O Hf O O Hf Hf Hf O O Hf O O O Hf Hf O O O O Hf O Hf Hf O Hf O Hf O Hf O O Hf Hf O O O Hf O O O Hf Ag Ag Sr O O O Sr Ag O Ag O Ag Ag", "tags": "0110011100010000110011011111000110010011100000101001011000011110001100111112112222211121222111121121222111221121222211221121212211222112221112121111111111111", "positions_angstrom": [[9.02, 7.674, 5.909], [6.98, 7.896, 13.335], [2.652, 7.474, 10.696], [6.569, 7.898, 8.519], [5.704, 0.952, 7.561], [1.71, 1.213, 12.942], [6.695, 6.499, 12.538], [1.981, 2.087, 9.364], [7.184, 9.766, 5.971], [5.627, 4.313, 5.343], [6.888, 3.154, 7.228], [3.786, 2.545, 11.848], [9.786, 10.264, 5.869], [10.114, 6.482, 6.247], [3.222, 9.884, 6.189], [6.782, 3.162, 5.599], [10.063, 6.573, 12.344], [0.442, 8.864, 11.38], [4.653, 4.762, 6.609], [9.652, 3.538, 5.884], [5.623, 6.053, 10.188], [8.5, 8.094, 13.848], [3.261, 10.345, 7.741], [5.504, 2.604, 9.634], [5.538, 5.59, 11.769], [1.886, 6.448, 9.638], [2.31, 10.063, 10.14], [10.009, 7.522, 11.081], [9.175, 4.836, 8.506], [6.327, 1.685, 5.109], [5.993, 0.391, 6.037], [7.008, 10.024, 9.941], [2.063, 8.89, 11.242], [0.166, 2.249, 5.742], [3.303, 5.57, 6.184], [0.349, 6.74, 9.946], [5.41, 5.811, 7.575], [2.508, 6.942, 6.601], [2.746, 9.314, 12.662], [5.322, 2.604, 11.273], [7.756, 8.789, 9.226], [2.224, 7.022, 8.194], [3.272, 8.268, 6.109], [9.987, 6.098, 7.839], [8.67, 9.215, 6.4], [1.891, 0.118, 5.568], [8.605, 7.976, 10.371], [4.352, 3.371, 7.445], [6.061, 1.231, 11.748], [10.084, 5.055, 5.437], [0.534, 0.724, 6.271], [10.189, 4.07, 9.641], [1.067, 7.062, 5.89], [2.23, 3.684, 13.891], [5.997, 3.987, 11.792], [8.748, 9.251, 8.021], [8.274, 3.358, 5.028], [9.363, 3.619, 7.467], [5.638, 2.512, 8.034], [8.55, 0.198, 11.925], [7.025, -0.075, 11.523], [4.091, 5.76, 12.387], [1.25, 3.505, 9.912], [4.597, 10.316, 5.469], [0.81, 0.624, 7.901], [6.348, 6.304, 8.774], [2.351, 2.71, 12.611], [2.093, 10.345, 13.808], [2.168, 0.381, 8.791], [7.698, 5.417, 8.77], [6.474, 9.156, 12.403], [2.19, 4.844, 9.657], [8.78, 9.081, 18.249], [2.15, 0.659, 17.578], [1.222, 5.444, 17.519], [1.724, 0.243, 22.341], [1.48, 9.645, 18.588], [8.382, 2.402, 16.842], [3.473, 6.642, 22.773], [3.473, 9.449, 22.714], [6.972, 9.451, 22.721], [6.975, 1.392, 22.772], [3.473, 4.2, 22.719], [3.277, 6.092, 15.762], [6.955, 2.895, 19.191], [3.411, 8.534, 19.092], [8.713, 4.246, 20.765], [1.644, 8.335, 17.11], [8.722, 6.968, 20.958], [8.722, 0.246, 22.344], [5.222, 9.494, 20.76], [6.539, 5.084, 15.425], [0.759, 9.628, 14.384], [1.753, 4.933, 15.532], [-0.134, 8.146, 19.126], [1.724, 5.494, 22.346], [6.643, 5.485, 18.106], [10.089, 0.259, 18.556], [8.712, 9.495, 20.76], [8.303, 3.375, 14.339], [6.971, 4.202, 22.727], [5.222, 4.246, 20.764], [5.224, 0.244, 22.345], [0.421, 6.318, 15.025], [6.623, 6.682, 16.477], [8.538, 7.277, 16.78], [3.473, 1.39, 22.771], [-0.026, 2.83, 21.246], [1.854, 3.83, 18.569], [3.088, 7.016, 17.552], [1.721, 4.242, 20.763], [5.517, 1.702, 15.082], [3.475, 8.08, 21.243], [1.724, 1.715, 20.954], [5.223, 6.967, 20.96], [1.721, 9.49, 20.758], [3.812, 1.58, 16.516], [8.524, 1.703, 18.651], [-0.029, 9.45, 22.711], [-0.026, 6.642, 22.771], [3.528, 2.853, 19.142], [7.367, 0.086, 18.441], [-0.026, 8.079, 21.242], [3.566, 5.376, 18.629], [6.973, 2.835, 21.248], [5.263, 4.161, 18.673], [6.975, 6.644, 22.774], [3.474, 2.831, 21.245], [-0.048, 3.074, 19.035], [6.834, 3.1, 15.646], [-0.025, 1.391, 22.77], [8.722, 5.496, 22.349], [5.226, 1.718, 20.96], [5.01, 7.783, 17.238], [5.397, 9.303, 18.623], [5.224, 5.495, 22.35], [8.723, 1.719, 20.958], [-0.028, 4.2, 22.717], [4.824, 0.269, 17.526], [9.974, 8.127, 15.154], [5.071, 3.215, 16.96], [1.723, 6.964, 20.956], [2.11, 3.13, 16.622], [6.973, 8.084, 21.246], [8.563, 1.79, 13.19], [-0.047, 1.002, 11.209], [9.151, 5.562, 18.645], [3.048, 0.402, 14.961], [1.238, 3.262, 11.528], [7.058, 8.148, 19.063], [0.184, 1.161, 16.096], [5.842, 10.113, 14.971], [9.409, 9.594, 16.376], [1.784, 5.932, 12.69], [6.104, 7.932, 14.725], [9.103, 4.949, 13.257], [3.916, 7.368, 13.963]]}, "run_times": ["melt and quench of 2 cells with the learned potential PET-MAD, 64 runs (157 atoms): 2,708 to 5,599 s each on 4 vCPUs (AMD EPYC, Intel Xeon).", "r²SCAN relaxation, 125 runs (157 atoms): 108 to 845 s each on 16 vCPUs (AMD EPYC, Intel Xeon).", "HSE06 single point, 4 runs (157 atoms): 424 to 968 s each on 16 vCPUs (AMD EPYC, Intel Xeon)."]}